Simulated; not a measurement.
{"formula": "Au2AgGa", "space_group": "P2_1/c", "property": "orbital make-up of the electronic states", "method": {"name": "r²SCAN, with Löwdin's projections of the states", "program": "our DFT code", "known_error": "In our tests on 61 crystals, our DFT code and VASP agreed within 0.05 eV on a centre and 1 point on a share nine times in ten, but another choice of orbitals often changes a share by 10 to 60% of itself, and typically moves a centre by 0.1 eV, or by 0.3 for an early metal's d and 0.7 for a metal's p."}, "notes": ["Our DFT code projects the states on free atoms' orbitals, made orthogonal by Löwdin's method, and our own script averages over energy, so counts and shares are approximate.", "A shell's centre is the mean energy of the middle 80% of its filled states, over all its element's atoms, and its marks are the means around their 10% and 90% points. Its count includes its share of the bonds, so a formally empty shell has one too.", "Energies are from the Fermi level, and states are counted down to −12 eV, or −17 for Ga 4s and Ga 4p. A shell may have gaps between its marks, so its centre is a mean and needn't be a level. Weight in a distant band can pull a mark far out, and the centre too.", "Densities of states are of both spins, and are converged to about 5%, except beside narrow peaks and in dips. Those at the Fermi level are averaged over about 0.1 eV, so beside a steep edge they take in its tail.", "The rest of the states lies in shells that aren't named, such as most elements' outer s, or in no orbital, as between the atoms. Most metals' empty p shells aren't projected on, so their neighbours' counts and shares take in part of that weight.", "These states are calculated without spin–orbit coupling, which would split Au 5d."], "structure": {"cell": {"a": 9.418, "b": 5.92, "c": 4.969, "beta": 91.38}, "sites": [["Au", "4e", 0.1129, 0.1088, 0.3512], ["Au", "4e", 0.3669, 0.6261, 0.07], ["Ag", "4e", 0.3804, 0.1316, 0.0776], ["Ga", "4e", 0.1421, 0.5825, 0.3694]], "relaxed_in": "r²SCAN", "starting_structure": "a calculated one from the Alexandria database"}, "values": {"filled_shells": {"Au 5d": {"electrons_per_atom": 9.7, "centre_eV": -4.79, "lower_mark_eV": -6.4, "upper_mark_eV": -3.0}, "Ag 4d": {"electrons_per_atom": 9.8, "centre_eV": -4.76, "lower_mark_eV": -6.3, "upper_mark_eV": -3.2}, "Ga 4s": {"electrons_per_atom": 1.4, "centre_eV": -6.32, "lower_mark_eV": -9.7, "upper_mark_eV": -1.0}, "Ga 4p": {"electrons_per_atom": 2.3, "centre_eV": -4.3, "lower_mark_eV": -8.1, "upper_mark_eV": -0.7}}, "states_at_the_fermi_level_per_eV_per_atom": 0.28, "mean_states_per_eV_per_atom_in_ranges_from_the_fermi_level": {"−1.5 to 0 eV": 0.29, "−0.3 to 0 eV": 0.27, "0 to 0.3 eV": 0.25, "0 to 1.5 eV": 0.27}, "shares_at_the_fermi_level_percent": {"Ga 4p": 30, "Au 5d": 15, "Ga 4s": 13, "Ag 4d": 5, "the rest": 38}, "states_at_the_fermi_level_per_eV_per_atom_of_its_element": {"Au 5d": 0.082, "Ag 4d": 0.052, "Ga 4s": 0.14, "Ga 4p": 0.34}}, "ground_state": {"method": "r²SCAN", "program": "our DFT code", "energy_above_hull_meV_per_atom": 55, "magnetic_order": "none"}, "notes_on_the_results": {"notes": ["Within 1.5 eV of the Fermi level the density of states, per eV and atom and averaged over about 0.1 eV, is highest (0.35) at −1.20 eV. Within 1.5 eV of the Fermi level it is lowest (0.24) at +0.30 eV."]}, "run_times": {"this_property": ["Our DFT code, r²SCAN single point with density of states (16 atoms, 168 k-points, 1,001-point k-mesh for the density of states): 1.8 min on 16 vCPUs (Intel Xeon)."]}}